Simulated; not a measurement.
{"formula": "Ba4PbCl10", "space_group": "R-3m", "property": "band gap", "method": {"name": "HSE06, without phonons or spin–orbit coupling, but for the values that name the coupling", "program": "dft", "known_error": "In our tests on ten halides of Tl or Pb, HSE06 without spin–orbit coupling missed the measured gap by 0.3 eV on average, either way."}, "notes": ["HSE06's band edges were sought on its k-mesh, at points where the ground state's bands lie at or near their edges, and where its own levels pointed to a narrower gap. So a place that symmetry doesn't fix is usually taken from those bands, and is only rough.", "The change that spin–orbit coupling makes to the gap is from HSE06 made self-consistent with it.", "In our tests on five halides of Tl or Pb, HSE06's gap with the coupling was 0.4 to 1.0 eV narrower than the measured one.", "Coordinates of k are in the reciprocal axes of the conventional cell."], "values": {"band_gap_eV": 5.51, "gap_type": "indirect", "valence_top_at": "zone-boundary point k = (0.5, 0, 0.5)", "conduction_bottom_at": "near k = (0.25, 0, 0.5)", "least_direct_gap_eV": 5.56, "least_direct_gap_at": "zone-boundary point k = (0.5, 0, 0.5)", "band_gap_with_spin_orbit_eV": 4.52, "least_direct_gap_with_spin_orbit_eV": 4.81}, "structure": {"cell": {"a": 5.117, "c": 62.314}, "sites": [["Ba", "6c", 0, 0, 0.2007], ["Ba", "6c", 0, 0, 0.3978], ["Pb", "3a", 0, 0, 0], ["Cl", "6c", 0, 0, 0.0474], ["Cl", "6c", 0, 0, 0.1499], ["Cl", "6c", 0, 0, 0.2516], ["Cl", "6c", 0, 0, 0.3474], ["Cl", "6c", 0, 0, 0.4487]], "relaxed_in": "r²SCAN+rVV10", "starting_structure": "a calculated one, made by putting other elements into a structure from the Materials Project or the Crystallography Open Database and relaxing it with the learned potential PET-OMat"}, "ground_state": {"method": "r²SCAN+rVV10", "program": "dft", "energy_above_hull_meV_per_atom": 22, "band_gap_eV": 4.86, "band_gap_with_spin_orbit_eV": 3.86, "magnetic_order": "none"}, "run_times": {"this_property": ["HSE06 single point with band energies, 2 runs (15 atoms, 16 k-points): 28 s (bands at 4 k-points) and 29 s (bands at 3 k-points) on 16 vCPUs (Intel Xeon).", "HSE06+SOC single point with band energies (15 atoms, 16 k-points, bands at 3 k-points): 2.8 min on 32 vCPUs (Intel Xeon).", "Together these used 1.8 vCPU-hours."]}}